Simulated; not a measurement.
{"formula": "BiSb3O9", "space_group": "P2_1/m", "property": "point defect", "of": {"defect": "interstitial H"}, "method": {"name": "r²SCAN supercell at one k-point, searched from several starting structures in PBEsol, corrected for its size, and set against HSE06's band edges", "program": "VASP 6.6.1, with our DFT code for the band edges and the permittivity, and pydefect 0.10.1 for the correction"}, "notes": ["Charges from +1 to −1 were calculated, in a supercell of 104 atoms whose images lie 11.0 Å apart. There, at one mean-value k-point, away from Γ, VASP relaxed eleven defect structures with PBEsol, and then, with r²SCAN, the best at each charge that the defect held. A relaxation stops, often at its first step in the second functional, once it is predicted to gain under 4 meV more in the first or 8 meV in the second, and that gain is counted. One that runs out of steps may have up to 50 meV left. The size correction (after Kumagai and Oba) uses a static permittivity of 15 to 25 by axis.", "Only its likeliest places were calculated, so a lower one may have been missed. Only the nearest neighbours are listed, so longer bonds may be left out. In such a compound of Bi, HSE06's gap may be too wide as well as too narrow, and the levels' depths err with it. The edges' error also passes into the formation energies of charged states, and of those with a shallow or localised carrier."], "caution": "Some of these results are doubtful; see the notes after them.", "structure": {"cell": {"a": 5.456, "b": 7.516, "c": 8.077, "beta": 93.85}, "sites": [["Bi", "2e", 0.0461, 0.25, 0.4316], ["Sb", "2a", 0, 0, 0], ["Sb", "4f", 0.4704, 0.0052, 0.6993], ["O", "2e", 0.1052, 0.25, 0.9909], ["O", "2e", 0.3519, 0.25, 0.6628], ["O", "2e", 0.4204, 0.25, 0.3072], ["O", "4f", 0.1514, 0.5555, 0.7826], ["O", "4f", 0.272, 0.5352, 0.4717], ["O", "4f", 0.3161, 0.5615, 0.1155]], "relaxed_in": "r²SCAN", "starting_structure": "a calculated one from the Alexandria database"}, "values": {"host_band_gap_eV": 3.68, "stable_charges": [1, 0], "further_charges_may_be_stable": true, "transition_levels": [{"charges": "+1/0", "above_valence_band_eV": null, "below_conduction_band_eV": null}], "formation_energy_with_fermi_level_at_valence_band_top_eV": {"+1": -2.4, "0": null}, "formation_energy_with_fermi_level_in_mid_gap_eV": -0.56, "growth_for_these_energies": {"chemical_potentials_from_elements_at_0_K_eV": {"H": -1.15}, "in_equilibrium_with": ["solid Sb₂O₅", "solid BiSbO₄ from the Materials Project", "solid H₂O from the Materials Project", "solid BiSb₃O₈ from our own calculations"]}, "unpaired_electrons": {"+1": 0, "0": 1}}, "ground_state": {"method": "r²SCAN", "program": "our DFT code", "energy_above_hull_meV_per_atom": 2, "magnetic_order": "none"}, "notes_on_the_results": {"notes": ["Aligned by the mean electrostatic potential, HSE06's valence-band top lies 0.80 eV below r²SCAN's, and its conduction-band bottom 0.25 eV above r²SCAN's, whose gap is 2.64 eV with the supercell's settings. These values leave out spin–orbit coupling, which narrows the ground state's gap by 0.05 eV. Unless it is said below, a deep level stays put while those edges move, so its depth changes by that edge's shift.", "It isn't known whether the defect can turn negative.", "At a charge of +1, it has 1 O at 1.00 Å. At a charge of 0 the defect has the localised electron. 27% of its orbital is on one Sb, with 36% in all on five O nearby. The Sb's 6 bonds to O, of 1.90 to 2.07 Å, lengthen by between 0.04 and 0.16 Å.", "By these energies the crystal can't form from O₂ at 1000 K and 1 bar (−1.10 eV for O), so, of the growths that its competing phases allow, the one that needs the least of that gas is taken, whether or not it is the best. These energies put the crystal 2 meV per atom above its competing phases of other formulas, which is within the functional's error, so it is taken as level with them, which narrows the chemical potentials' range or fixes them. From H₂ gas at 1000 K and 1 bar, whatever else that would form, H⁺ costs −2.84 eV with the Fermi level at the valence-band top.", "The following capture's numbers are only for information, and aren't settled, since the energy of one of its two charges isn't. At a charge of 0 the defect can capture a hole from the valence-band top, which frees 3.42 eV. The atoms then move, by 2.3 amu^½ Å in mass-weighted distance, and give 1.00 eV to phonons, so the emission peaks at 2.42 eV. Of that relaxation, 0.28 eV is the correction for the cell's size, mostly for the ions' polarisation beyond it. The motion and its forces are only those within the cell. By the forces that set off that motion, the phonons' mean energy is 71 meV, and so the Huang–Rhys factor is 14. That makes the band 0.63 eV wide at half its height in the cold, and 0.67 eV at 300 K. The two states' parabolas cross 1.5 eV up, which is the classical barrier to capture without light. Any error in HSE06's gap passes into these energies.", "At a charge of 0 the electron is loosely trapped. In our tests such ones came out up to 1.1 eV deeper than in HSE06, so that charge's energy and levels aren't settled.", "These numbers aren't settled, and are only for information. With the Fermi level at the valence-band top, the formation energy came out at 1.02 eV at a charge of 0. A localised carrier's energy is from an orbital of the distorted cell without it, and moves with its band edge from r²SCAN to HSE06. Counted from the valence-band top, the runs put the level (+1/0) at 3.42 eV.", "Steam and hydrogen's other gaseous compounds are counted only as solids at 0 K, so in a crystal that hydrogen reduces easily the true formation energy is higher. With the Fermi level less than 2.40 eV above the valence-band top its energy is below zero, so it would form until it had pushed the Fermi level back.", "The remaining notes are on the crystal's structure and ground state.", "Without spin–orbit coupling, a wide gap in r²SCAN of an oxide of Bi is typically within about 10% of the measured edge of absorption."], "on_the_method": {"known_error": "This sort of defect wasn't checked systematically, but donors' levels deeper than 0.1 eV were 0.4 eV from measured ones on average, and anion vacancies' 0.6 eV; formation energies were 0.5 eV off for Schottky and Frenkel pairs, nearly all in halides, and a like calculation of neutral oxygen vacancies was 0.8 eV off."}}, "run_times": {"this_property": ["Our DFT code, HSE06 single point with band energies (26 atoms, 36 k-points, bands at 3 k-points): 3.5 min on 16 vCPUs (AMD EPYC).", "Our DFT code, r²SCAN single point with band energies (26 atoms, 72 k-points, bands at 4 k-points): 11 s on 16 vCPUs (AMD EPYC).", "Our DFT code, r²SCAN DFPT Γ-point phonons, permittivity and Born charges with their ground state (26 atoms, 48 k-points, further k-points of its own for the field's response): 89 s on 16 vCPUs (AMD EPYC).", "pydefect, finite-size charge corrections, 17 runs: 2 to 4 s each on 4 vCPUs (AMD EPYC), summing to 54 s.", "Its runs, timed or not, include those on the perfect crystal, and any on an element, but not those behind its hull of competing phases."]}}